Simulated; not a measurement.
{"formula": "SrZn2(AsO4)2", "space_group": "P2_1/c", "property": "Bader charges", "method": {"name": "r²SCAN, with Bader's analysis of the density", "program": "our DFT code", "known_error": "In our tests on over 100 crystals, our DFT code's and VASP's mean charges of an element differed by 0.01 e in the median, and by about 0.3 e at most, in perchlorates, where our DFT code's match a calculation with all the electrons."}, "notes": ["A Bader charge is not an oxidation state: in a salt it's usually smaller, and in an alloy it also counts how the atoms share the space.", "Our own script averages the atoms' charges, and gives any maximum of the density on a bond between two like atoms of a non-metal or metalloid to those atoms.", "The remaining notes are on the crystal's structure and ground state.", "The gap in r²SCAN is typically 20 to 30% too narrow, by our tests."], "structure": {"cell": {"a": 8.597, "b": 9.753, "c": 9.278, "beta": 92.06}, "sites": [["Sr", "4e", 0.2487, 0.0834, 0.1149], ["Zn", "4e", 0.0769, 0.6851, 0.0485], ["Zn", "4e", 0.4276, 0.0735, 0.7217], ["As", "4e", 0.0595, 0.0827, 0.7512], ["As", "4e", 0.4503, 0.7033, 0.062], ["O", "4e", 0.0195, 0.0647, 0.312], ["O", "4e", 0.0607, 0.6255, 0.6151], ["O", "4e", 0.0693, 0.2002, 0.6189], ["O", "4e", 0.2382, 0.0664, 0.8324], ["O", "4e", 0.2832, 0.6322, 0.0002], ["O", "4e", 0.4164, 0.2056, 0.5677], ["O", "4e", 0.4283, 0.6331, 0.6186], ["O", "4e", 0.4746, 0.1037, 0.3025]], "relaxed_in": "r²SCAN", "starting_structure": "a measured one from the Crystallography Open Database"}, "values": {"mean_charges_e": {"Sr": 1.72, "Zn": 1.37, "As": 2.83, "O": -1.27}, "mean_basin_volumes_Å3": {"Sr": 18.0, "Zn": 11.0, "As": 7.9, "O": 17.0}}, "ground_state": {"method": "r²SCAN", "program": "our DFT code", "energy_above_hull_meV_per_atom": 0, "magnetic_order": "none"}, "run_times": {"this_property": ["Our DFT code, r²SCAN single point with Bader charges (52 atoms, 54 k-points): 32 s on 16 vCPUs (AMD EPYC)."]}}